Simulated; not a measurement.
{"fragment": "MoBr4", "formula": "MoBr4", "face": "tetragonal MoSi₂(110)", "about": "Part of a network of reactions for the thermal atomic layer deposition of MoSi2 on itself. The slab was cut from the crystal at rev-vdW-DF2's lattice (a = 3.215, c = 7.867 Å), and is 6.8 Å thick, with its lowest 50% of atoms held and Mo and Si outermost. In rev-vdW-DF2 its surface energy is 8% above that of the lowest face that was tried, (112), at chemical potentials midway between those of the film's equilibria with its two neighbouring solids. In rev-vdW-DF2's tests of this slab with Cl, CO and an adatom, a finer k-mesh than the energies' moved an energy of adsorption by up to 0.005 eV (0.2%), a wider cell (where the site was the same) by 0.007 eV (0.3%), and more held layers by 0.04 eV (2.1%), where the percentages are of those energies' mean size. The film is taken to be this form of the crystal, though it may grow in another, or be amorphous.", "method": "Plane-wave PAW DFT. rev-vdW-DF2 made the structures and vibrations, from starts that learned potentials proposed, and r²SCAN+rVV10, optB88-vdW and RPBE are single points on those structures. optB88-vdW is close kin to rev-vdW-DF2, so their agreement shows little, and RPBE has no dispersion, so it binds large fragments too weakly. A star marks what is adsorbed. Each fragment is alone in its cell on a clean face, where a film that grows is crowded and rough. Energies are electronic, with no zero-point energy unless they say so. The slab is Mo28Si56, with its lowest 42 atoms held, in a cell of 1.25 nm² by 22.5 Å, with a dipole correction. Its k-mesh is 2×2 shifted for structures and 3×3 for energies, which are extrapolated from a Gaussian smearing of 0.2 eV. Each energy had a search for lower electronic states. rev-vdW-DF2's also tested for a magnet, and the other methods have spin only where it found one. Free molecules and solids were relaxed in rev-vdW-DF2 too, in cells and meshes of their own, and each method has one cutoff for them and the slab. Atoms count as bonded within 1.22 times the sum of their covalent radii plus 0.1 Å, and hollows of different stacking aren't told apart. Wavenumbers are with the slab held still, so by the reduced mass the stretch of a bond to one of its atoms is too low, by up to about half where that atom is much the lighter.", "search": "The learned potential PET-MAD relaxed 112 starts, which were made by bringing the free molecule down onto the face, and as that could put its centre on the slab, 72 more that were docked. It then tried 96 changes to the lowest. Another learned potential relaxed 144 more starts. DFT relaxed 2 of the proposed structures.", "known_errors": ["Against 9 binding energies of H, O and small molecules on Ru, Rh and Ir, derived from measurements, the mean absolute error was 0.33 eV (29% of the mean size) in rev-vdW-DF2, 0.49 (43%) in r²SCAN+rVV10, 0.33 (29%) in optB88-vdW and 0.29 (25%) in RPBE. In rev-vdW-DF2, all of them were too strong. RPBE's error is mostly that of NH₃ and two alkanes, which it binds too weakly or not at all. In rev-vdW-DF2, 7 differences between them of over 0.2 eV (0.61 on average) were 25% off, and 100% had the right sign. So rev-vdW-DF2 missed our pass mark (0.2 eV and 25%, with differences under 50% off and 85% right in sign). Trends between faces are barely tested. No measured case had a halogen, a precursor or a large ligand, or was on Mo or a compound.", "In all 26 whole reactions that were checked against tabulated enthalpies (of metal halides, carbonyls and RuO₄), all four methods put the way from the gaseous precursor to the film too far uphill, by a mean 1.6 to 1.9 eV a molecule (47% to 57% of the mean size). Their spread doesn't show this error, and how it's shared among the steps is unknown.", "A random 75 early fragments were searched again, about three times as hard and from another seed. In rev-vdW-DF2 that found a state over 0.1 eV lower (3% of a mean formation energy) in 6 of them, by at most 0.8 eV. The larger ones among them had had about 50 to 65 starts on PET-MAD, where later ones have 112."], "first_starts_that_became_something_else_on_PET-MAD": {"MoBr3* + Br*": 2}, "adsorption_energy_eV": {"reaction": "MoBr4(g) → MoBr4*", "unpaired_electrons_in_the_gas": 2, "rev-vdW-DF2": -5.46, "r²SCAN+rVV10": -5.47, "optB88-vdW": -5.34, "RPBE": -3.37, "range": "2.10 eV, 43% of their mean size (0.13 eV without RPBE)", "signs": "agree"}, "formation_energy_eV": {"reaction": "Mo(solid) + 4 HBr(g) → MoBr4* + 2 H2(g)", "rev-vdW-DF2": -6.28, "r²SCAN+rVV10": -6.7, "optB88-vdW": -6.51, "RPBE": -4.41, "range": "2.29 eV, 38% of their mean size (0.42 eV without RPBE)", "signs": "agree"}, "desorption": {"about": "Whole, by detailed balance with an ideal gas, assuming that every collision sticks with no barrier, on 15 sites a nm². It may react sooner. The adsorbate's atoms vibrate harmonically on a rigid slab, with imaginary modes and those under 50 cm⁻¹ raised to that, which understates the entropy of what is loosely bound.", "°C": [200, 300, 400], "rev-vdW-DF2_zero_point_change_on_adsorbing_eV": 0.02, "free_energy_of_adsorption_at_10_Pa_eV": {"rev-vdW-DF2": [-3.96, -3.66, -3.36], "r²SCAN+rVV10": [-3.97, -3.67, -3.38], "optB88-vdW": [-3.84, -3.54, -3.25], "RPBE": [-1.87, -1.57, -1.28]}, "log10_rate_constant_per_s": {"rev-vdW-DF2": [-38.5, -28.6, -21.7], "r²SCAN+rVV10": [-38.7, -28.7, -21.8], "optB88-vdW": [-37.3, -27.6, -20.8], "RPBE": [-16.3, -10.3, -6.0], "range": [22.4, 18.4, 15.8], "range_without_RPBE": [1.4, 1.1, 1.0]}}, "in_rev-vdW-DF2": {"bonded": "Mo to 2 Mo and 2 Si; Br to 1 Mo (×2); Br to 1 Mo and 1 Si (×2)", "bonds_to_the_slab_Å": {"Mo1–Si(s)": [2.5, 2.5], "Mo1–Mo(s)": [3.11, 3.11], "Br2–Mo(s)": [2.66], "Br3–Mo(s)": [2.66], "Br4–Si(s)": [2.89], "Br4–Mo(s)": [2.9], "Br5–Si(s)": [2.89], "Br5–Mo(s)": [2.9]}, "own_bonds_Å": {"Mo1–Br2": 2.55, "Mo1–Br3": 2.55, "Mo1–Br4": 2.66, "Mo1–Br5": 2.66}, "bader_charge_e": -1.07, "bader_charges_e": {"Mo1": 0.8, "Br2": -0.47, "Br3": -0.47, "Br4": -0.47, "Br5": -0.47}, "work_function_eV": {"clean": 4.45, "with_it": 4.8}, "d_band_centre_of_the_bonded_atoms_when_clean_eV": -0.11, "moment_of_the_cell_μB": 0.91, "largest_move_of_a_slab_atom_Å": 0.09, "wavenumbers_cm-1": "43 47 56 87 92 96 97 109 123 124 131 168 188 234 248", "poses_and_their_eV_above_it_on_the_structures_mesh": [["Mo to 2 Mo and 2 Si; Br to 1 Mo (×2); Br to 1 Mo and 1 Si (×2)", 0.0], ["Mo to 2 Mo and 2 Si; Br to 1 Mo and 1 Si (×2); Br to 1 Mo (×2)", 0.22]], "structure_Å": "Mo1 0.00 0.00 2.09; Br2 -0.48 -2.45 2.64; Br3 0.48 2.44 2.64; Br4 2.57 -0.51 2.55; Br5 -2.57 0.50 2.55; Si(s) 1.29 -0.25 -0.03; Si(s) -1.29 0.25 -0.03; Mo(s) -0.43 -2.25 -0.02; Mo(s) 0.43 2.25 -0.02; Mo(s) 3.82 -0.73 -0.07; Mo(s) -3.82 0.73 -0.07"}, "run_times": ["a search for a fragment's poses with the learned potential PET-MAD (89 atoms): 1,080 s on 16 vCPUs (AMD EPYC).", "relaxations with a learned potential, and not DFT (89 atoms): 19 s on one shared H100.", "rev-vdW-DF2 relaxation of a slab, 3 runs (84 to 89 atoms): 23 to 173 s each on 16 vCPUs (AMD EPYC, Intel Xeon).", "rev-vdW-DF2 single point on a slab, with a search for lower electronic states, 3 runs (84 to 89 atoms): 35 to 402 s each on 16 vCPUs (AMD EPYC, Intel Xeon).", "r²SCAN+rVV10 single point on a slab, with a search for lower electronic states, 2 runs (84 to 89 atoms): 251 to 451 s each on 16 vCPUs (Intel Xeon).", "optB88-vdW single point on a slab, with a search for lower electronic states, 2 runs (84 to 89 atoms): 63 to 356 s each on 16 vCPUs (Intel Xeon).", "RPBE single point on a slab, with a search for lower electronic states, 2 runs (84 to 89 atoms): 101 to 653 s each on 16 vCPUs (Intel Xeon).", "rev-vdW-DF2 force constants of an adsorbate by finite differences in the DFT code (89 atoms): 1,461 s on 16 vCPUs (Intel Xeon)."]}